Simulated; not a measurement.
{"formula": "NaVWO6", "space_group": "Cm", "property": "orbital make-up of the electronic states", "method": {"name": "r²SCAN, with Löwdin's projections of the states", "program": "our DFT code", "known_error": "In our tests on 61 crystals, our DFT code and VASP agreed within 0.05 eV on a centre and 1 point on a share nine times in ten, but another choice of orbitals often changes a share by 10 to 60% of itself, and typically moves a centre by 0.1 eV, or by 0.3 for an early metal's d and 0.7 for a metal's p."}, "notes": ["Our DFT code projects the states on free atoms' orbitals, made orthogonal by Löwdin's method, and our own script averages over energy, so counts and shares are approximate.", "A shell's centre is the mean energy of the middle 80% of its filled states, over all its element's atoms, and its marks are the means around their 10% and 90% points. Its count includes its share of the bonds, so a formally empty shell has one too.", "What a shell has below the lowest energy that is counted, as in the 2s bands of N, O and F, is left out, so its count can be short.", "Energies are from the valence-band top, and states are counted down to −12 eV. A shell may have gaps between its marks, so its centre is a mean and needn't be a level. Weight in a distant band can pull a mark far out, and the centre too.", "The shares of the highest filled and the lowest empty state are means over any states that are degenerate with them. Those within 0.3 eV can differ, since a flatter band nearby can outweigh that state.", "The rest of the states lies in shells that aren't named, such as most elements' outer s, or in no orbital, as between the atoms. Most metals' empty p shells aren't projected on, so their neighbours' counts and shares take in part of that weight.", "These states are calculated without spin–orbit coupling, which would split W 5d.", "The remaining notes are on the crystal's structure and ground state.", "In a chromate or an alkali metal's vanadate, the gap in r²SCAN can be too wide, as four were by 15 to 23% in our tests."], "structure": {"cell": {"a": 9.437, "b": 3.667, "c": 7.224, "beta": 112.26}, "sites": [["Na", "2a", 0, 0, 0], ["V", "2a", 0.1894, 0, 0.6539], ["W", "2a", 0.8241, 0, 0.3832], ["O", "2a", 0.0248, 0, 0.6902], ["O", "2a", 0.3166, 0, 0.4574], ["O", "2a", 0.3223, 0, 0.8743], ["O", "2a", 0.674, 0, 0.1527], ["O", "2a", 0.703, 0, 0.5775], ["O", "2a", 0.984, 0, 0.3159]], "relaxed_in": "r²SCAN", "starting_structure": "a calculated one from the Alexandria database"}, "values": {"filled_shells": {"V 3d": {"electrons_per_atom": 2.9, "centre_eV": -2.78, "lower_mark_eV": -4.5, "upper_mark_eV": -1.5}, "W 5d": {"electrons_per_atom": 3.1, "centre_eV": -3.93, "lower_mark_eV": -5.8, "upper_mark_eV": -2.0}, "O 2p": {"electrons_per_atom": 4.8, "centre_eV": -2.12, "lower_mark_eV": -4.6, "upper_mark_eV": -0.3}}, "shares_within_0.3_eV_of_the_valence_band_top_percent": {"O 2p": 98, "V 3d": 1, "the rest": 1}, "shares_within_0.3_eV_of_the_conduction_band_bottom_percent": {"V 3d": 73, "O 2p": 19, "W 5d": 4, "the rest": 5}, "shares_of_the_highest_filled_state_percent": {"O 2p": 98, "the rest": 1}, "shares_of_the_lowest_empty_state_percent": {"V 3d": 75, "O 2p": 18, "W 5d": 3, "the rest": 5}}, "ground_state": {"method": "r²SCAN", "program": "our DFT code", "energy_above_hull_meV_per_atom": 14, "magnetic_order": "none"}, "run_times": {"this_property": ["Our DFT code, r²SCAN single point with density of states (9 atoms, 8×8×8 k-mesh, 17×17×17 k-mesh for the density of states): 1.8 min on 16 vCPUs (Intel Xeon)."]}}